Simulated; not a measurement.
{"formula": "Li2Ba3V2O7Cl4", "space_group": "C2/m", "property": "orbital make-up of the electronic states", "method": {"name": "r²SCAN, with Löwdin's projections of the states", "program": "our DFT code", "known_error": "In our tests on 61 crystals, our DFT code and VASP agreed within 0.05 eV on a centre and 1 point on a share nine times in ten, but another choice of orbitals often changes a share by 10 to 60% of itself, and typically moves a centre by 0.1 eV, or by 0.3 for an early metal's d and 0.7 for a metal's p."}, "notes": ["Our DFT code projects the states on free atoms' orbitals, made orthogonal by Löwdin's method, and our own script averages over energy, so counts and shares are approximate.", "A shell's centre is the mean energy of the middle 80% of its filled states, over all its element's atoms, and its marks are the means around their 10% and 90% points. Its count includes its share of the bonds, so a formally empty shell has one too.", "What a shell has below the lowest energy that is counted, as in the 2s bands of N, O and F, is left out, so its count can be short.", "Energies are from the valence-band top, and states are counted down to −12 eV, or −17 for Ba 5p. A shell may have gaps between its marks, so its centre is a mean and needn't be a level. Weight in a distant band can pull a mark far out, and the centre too.", "The shares of the highest filled and the lowest empty state are means over any states that are degenerate with them. Those within 0.3 eV can differ, since a flatter band nearby can outweigh that state.", "The rest of the states lies in shells that aren't named, such as most elements' outer s, or in no orbital, as between the atoms. Most metals' empty p shells aren't projected on, so their neighbours' counts and shares take in part of that weight.", "The empty d shell of Ba is projected on for the shares, and not for the counts.", "The d shell of Ba is wide enough to take in part of the neighbours' states, so its weight in the filled states can be too high.", "These states are calculated without spin–orbit coupling, which would split Ba 5p.", "The remaining notes are on the crystal's structure and ground state.", "In a chromate or an alkali metal's vanadate, the gap in r²SCAN can be too wide, as four were by 15 to 23% in our tests."], "structure": {"cell": {"a": 16.102, "b": 5.779, "c": 14.409, "beta": 90.33}, "sites": [["Li", "4e", 0.25, 0.25, 0], ["Li", "4i", 0.1973, 0, 0.3835], ["Ba", "2a", 0, 0, 0], ["Ba", "2c", 0, 0, 0.5], ["Ba", "4i", 0.3646, 0, 0.7727], ["Ba", "4i", 0.365, 0, 0.2204], ["V", "4i", 0.0032, 0, 0.2484], ["V", "4i", 0.1893, 0, 0.6268], ["O", "4i", 0.0882, 0, 0.6794], ["O", "4i", 0.0872, 0, 0.318], ["O", "4i", 0.1701, 0, 0.5128], ["O", "8j", 0.0022, 0.2327, 0.178], ["O", "8j", 0.242, 0.2352, 0.6647], ["Cl", "4i", 0.185, 0, 0.8794], ["Cl", "4i", 0.1878, 0, 0.1211], ["Cl", "4i", 0.3837, 0, 0.9985], ["Cl", "4i", 0.4957, 0, 0.3847]], "relaxed_in": "r²SCAN", "starting_structure": "a measured one from the Crystallography Open Database"}, "values": {"filled_shells": {"Ba 5p": {"electrons_per_atom": 6.0, "centre_eV": -10.36, "lower_mark_eV": -10.7, "upper_mark_eV": -9.9}, "V 3d": {"electrons_per_atom": 3.0, "centre_eV": -3.04, "lower_mark_eV": -4.1, "upper_mark_eV": -2.2}, "O 2p": {"electrons_per_atom": 4.9, "centre_eV": -2.02, "lower_mark_eV": -3.6, "upper_mark_eV": -0.6}, "Cl 3p": {"electrons_per_atom": 5.8, "centre_eV": -1.2, "lower_mark_eV": -2.4, "upper_mark_eV": -0.4}}, "shares_within_0.3_eV_of_the_valence_band_top_percent": {"Cl 3p": 75, "O 2p": 21, "Ba 5d": 2, "the rest": 2}, "shares_within_0.3_eV_of_the_conduction_band_bottom_percent": {"V 3d": 70, "O 2p": 25, "Ba 5d": 2, "the rest": 3}, "shares_of_the_highest_filled_state_percent": {"Cl 3p": 77, "O 2p": 18, "Ba 5d": 3, "the rest": 2}, "shares_of_the_lowest_empty_state_percent": {"V 3d": 71, "O 2p": 21, "Ba 5d": 5, "the rest": 3}}, "ground_state": {"method": "r²SCAN", "program": "our DFT code", "energy_above_hull_meV_per_atom": 0, "magnetic_order": "none"}, "notes_on_the_results": {"notes": ["The highest energy at which Ba 5p holds most of the states is −10.08 eV, and the next band begins 5.60 eV above that."]}, "run_times": {"this_property": ["Our DFT code, r²SCAN single point with density of states, 2 runs (36 atoms, 75 k-points, 400-point k-mesh for the density of states): 2.3 to 2.4 min each on 16 vCPUs (AMD EPYC).", "Of these, the runs added for the analysis of the shells (methods run: r²SCAN) used 38 vCPU-minutes.", "Of these, the runs added for the analysis of the band edges (methods run: r²SCAN) used 37 vCPU-minutes.", "A calculation may also rest on runs that weren't added for it."]}}